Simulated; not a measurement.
{"formula": "Gd2Rh5B4", "space_group": "Fmmm", "property": "plasma frequency and Fermi velocity", "method": {"name": "r²SCAN", "program": "The DFT code and BoltzTraP2 26.3.1", "known_error": "In our tests on 28 metals, its plasma frequencies missed the measured ones by 13% in the median and were mostly too high, most of all in the magnets Fe and FeSn, at 1.7 and 2.6 times the measured."}, "notes": ["BoltzTraP2 interpolated the bands from 636 irreducible k-points. The sums over the Fermi surface are at 300 K, without spin–orbit coupling. The plasma frequency is Drude's, unscreened. All electrons are taken to have one mean free path λ, which isn't calculated. Correlations that make electrons heavier are left out.", "These are the figures of the magnetic order that is given, and can change much with that order.", "The remaining notes are on the crystal's structure and ground state.", "r²SCAN can choose the wrong magnetic order in a metal."], "values": {"plasma_frequency_eV": 2.86, "rms_fermi_velocity_1e5_m_per_s": 3.93, "resistivity_times_mean_free_path_1e-16_ohm_m2": 25.7, "lowest_plasma_frequency_eV": 2.43, "highest_plasma_frequency_eV": 3.54, "resistivity_times_mean_free_path_along_best_axis_1e-16_ohm_m2": 17.6, "resistivity_times_mean_free_path_along_worst_axis_1e-16_ohm_m2": 33.6, "spin_polarisation_of_current_percent": 34}, "structure": {"cell": {"a": 5.444, "b": 9.757, "c": 11.285}, "sites": [["Gd", "8i", 0, 0, 0.3566], ["Rh", "4a", 0, 0, 0], ["Rh", "8e", 0.25, 0.25, 0], ["Rh", "8f", 0.25, 0.25, 0.25], ["B", "16m", 0, 0.1574, 0.132]], "relaxed_in": "r²SCAN", "starting_structure": "a calculated one, made by putting other elements into a structure from the Materials Project or the Crystallography Open Database and relaxing it with the learned potential PET-OMat"}, "ground_state": {"method": "r²SCAN", "program": "dft", "energy_above_hull_meV_per_atom": 0, "magnetic_order": "ferromagnetic"}, "notes_on_the_results": {"notes": ["The plasma frequency is 3.54 eV along b, 2.48 along a and 2.43 along c, with a root mean square of 2.86.", "The resistivity times λ is 17.6 × 10⁻¹⁶ Ω m² along b, 33.1 along a and 33.6 along c, with a harmonic mean of 25.7.", "The mean plasma frequency is 2.35 eV for the majority spin and 1.64 eV for the minority spin, which add in squares. In these sums the two spins have 0.19 and 0.09 states per eV and atom, with root-mean-square velocities of 3.88 and 4.04 × 10⁵ m/s. With one relaxation time, the current's spin polarisation is 34%, in favour of the majority spin."]}, "run_times": {"this_property": ["r²SCAN single point with band energies, 6 runs (11 atoms, 768 k-points, spin-polarised): from 29 s (bands at 240 k-points) to 57 s (bands at 320 k-points) on 16 vCPUs (Intel Xeon), summing to 4.2 min.", "BoltzTraP2, band interpolation and Boltzmann transport, 3 runs (11 atoms, 13 bands): from 5 s (99 irreducible k-points) to 8 s (636 irreducible k-points) on 4 vCPUs (Intel Xeon), summing to 21 s.", "Together these used 68 vCPU-minutes."]}}